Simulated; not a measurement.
{"series": "CH2CCH* → CH2CC* + H*, on the clean faces of conductors", "what_changes": "the face", "about": "These values are gathered from the members' own records, and the series may have further members that aren't given here. A pair of members is compared in the methods that have both. The methods disagree on it if two put it in opposite orders, each by more than any stated margin, and it's otherwise too close to tell if one is within that margin. Signs are counted likewise. A percentage is null where the mean size is within the margin. Agreement between methods doesn't show that they're right.", "quantities": [{"quantity": "the reaction's energy, in eV", "methods_and_checks": ["Plane-wave PAW DFT. rev-vdW-DF2 made the structures and vibrations, from starts that learned potentials proposed, and r²SCAN+rVV10, optB88-vdW and RPBE are single points on those structures. optB88-vdW is close kin to rev-vdW-DF2, so their agreement shows little, and RPBE has no dispersion, so it binds large fragments too weakly. A star marks what is adsorbed. Each fragment is alone in its cell on a clean face, where a film that grows is crowded and rough. Energies are electronic, with no zero-point energy unless they say so. Against 9 binding energies of H, O and small molecules on Ru, Rh and Ir, derived from measurements, the mean absolute error was 0.33 eV (29% of the mean size) in rev-vdW-DF2, 0.49 (43%) in r²SCAN+rVV10, 0.33 (29%) in optB88-vdW and 0.29 (25%) in RPBE. In rev-vdW-DF2, all of them were too strong. RPBE's error is mostly that of NH₃ and two alkanes, which it binds too weakly or not at all. In rev-vdW-DF2, 7 differences between them of over 0.2 eV (0.61 on average) were 25% off, and 100% had the right sign. So rev-vdW-DF2 missed our pass mark (0.2 eV and 25%, with differences under 50% off and 85% right in sign). Trends between faces are barely tested. No measured case had a halogen, a precursor or a large ligand, or was on Mo or a compound."], "members": [{"member": "Cu(111)", "rev-vdW-DF2": 0.39, "r²SCAN+rVV10": 0.25, "optB88-vdW": 0.39, "RPBE": 0.42}, {"member": "Ir(211)", "rev-vdW-DF2": -0.41, "r²SCAN+rVV10": -0.47, "optB88-vdW": -0.35, "RPBE": -0.46}, {"member": "IrAl(110)", "rev-vdW-DF2": 0.57, "r²SCAN+rVV10": 0.52, "optB88-vdW": 0.59, "RPBE": 0.61}, {"member": "Mo(111)", "rev-vdW-DF2": -0.34, "r²SCAN+rVV10": -0.4, "optB88-vdW": -0.36, "RPBE": -0.38}, {"member": "Ni₂Al₃(10-11)", "rev-vdW-DF2": 0.5, "r²SCAN+rVV10": 0.51, "optB88-vdW": 0.44, "RPBE": 0.54}, {"member": "β-Mo₂N(001)", "note": "CH2CC* had the program's warning on its electronic state: density in vacuum.", "rev-vdW-DF2": -0.2, "r²SCAN+rVV10": -0.17, "optB88-vdW": -0.1, "RPBE": -0.13}, {"member": "ε-TaN(10-11)", "rev-vdW-DF2": 0.02, "r²SCAN+rVV10": 0.1, "optB88-vdW": -0.01, "RPBE": 0.0}, {"member": "η₂-CuAl(001)", "rev-vdW-DF2": 0.57, "r²SCAN+rVV10": 0.63, "optB88-vdW": 0.53, "RPBE": 0.64}, {"member": "θ-CuAl₂(101)", "rev-vdW-DF2": 0.45, "r²SCAN+rVV10": 0.49, "optB88-vdW": 0.45, "RPBE": 0.6}], "agreement": {"margin": 0.05, "all methods but RPBE": {"on_each_member's_sign": {"agree": 8, "disagree": 0, "too_close_to_tell": 1}, "on_each_pair's_order": {"agree": 30, "disagree": 1, "too_close_to_tell": 5}}, "all methods": {"on_each_member's_sign": {"agree": 8, "disagree": 0, "too_close_to_tell": 1}, "on_each_pair's_order": {"agree": 29, "disagree": 1, "too_close_to_tell": 6}}, "r²SCAN+rVV10 against rev-vdW-DF2": {"on_each_member's_sign": {"agree": 8, "disagree": 0, "too_close_to_tell": 1}, "on_each_pair's_order": {"agree": 32, "disagree": 0, "too_close_to_tell": 4}, "mean_difference": -0.01, "mean_absolute_difference_as_percent_of_the_mean_size": 15.4, "mean_absolute_difference_in_changes_between_members_as_percent_of_their_mean_size": 17.9}, "optB88-vdW against rev-vdW-DF2": {"on_each_member's_sign": {"agree": 8, "disagree": 0, "too_close_to_tell": 1}, "on_each_pair's_order": {"agree": 32, "disagree": 0, "too_close_to_tell": 4}, "mean_difference": 0.00333, "mean_absolute_difference_as_percent_of_the_mean_size": 9.6, "mean_absolute_difference_in_changes_between_members_as_percent_of_their_mean_size": 12.5}, "RPBE against rev-vdW-DF2": {"on_each_member's_sign": {"agree": 8, "disagree": 0, "too_close_to_tell": 1}, "on_each_pair's_order": {"agree": 32, "disagree": 0, "too_close_to_tell": 4}, "mean_difference": 0.0322, "mean_absolute_difference_as_percent_of_the_mean_size": 14.8, "mean_absolute_difference_in_changes_between_members_as_percent_of_their_mean_size": 15.6}}}, {"quantity": "the barrier, as the rise from the reactants to the highest of them, the top and the products, in eV", "methods_and_checks": ["Plane-wave PAW DFT. rev-vdW-DF2 made the structures and vibrations, from starts that learned potentials proposed, and r²SCAN+rVV10, optB88-vdW and RPBE are single points on those structures. optB88-vdW is close kin to rev-vdW-DF2, so their agreement shows little, and RPBE has no dispersion, so it binds large fragments too weakly. A star marks what is adsorbed. Each fragment is alone in its cell on a clean face, where a film that grows is crowded and rough. Energies are electronic, with no zero-point energy unless they say so. Against 15 barriers of small molecules on Ru, Rh, Ir and NiAl, derived from measurements (three are those of functionals that match molecular beams, one of them RPBE), the mean absolute error was 0.41 eV (46% of the mean size) in rev-vdW-DF2, 0.50 (55%) in r²SCAN+rVV10, 0.35 (39%) in optB88-vdW and 0.16 (18%) in RPBE. On average rev-vdW-DF2 put the 7 from the gas 0.56 eV (77%) too low, the 5 splittings on the surface 0.29 eV (31%) too low and the 3 recombinations 0.28 eV (22%) too high. In rev-vdW-DF2, 29 differences between them of over 0.2 eV (0.87 on average) were 58% off, and 86% had the right sign. So rev-vdW-DF2 missed our pass mark (0.2 eV and 25%, with differences under 50% off and 85% right in sign). RPBE met it. Trends between faces are barely tested. No measured case had a halogen, a precursor or a large ligand, or was on Mo or a silicide."], "members": [{"member": "Cu(111)", "rev-vdW-DF2": 1.43, "r²SCAN+rVV10": 1.41, "optB88-vdW": 1.48, "RPBE": 1.47}, {"member": "Ir(211)", "rev-vdW-DF2": 0.47, "r²SCAN+rVV10": 0.48, "optB88-vdW": 0.53, "RPBE": 0.43}, {"member": "IrAl(110)", "rev-vdW-DF2": 1.46, "r²SCAN+rVV10": 1.63, "optB88-vdW": 1.4, "RPBE": 1.41}, {"member": "Mo(111)", "rev-vdW-DF2": 0.53, "r²SCAN+rVV10": 0.53, "optB88-vdW": 0.55, "RPBE": 0.53}, {"member": "Ni₂Al₃(10-11)", "rev-vdW-DF2": 1.57, "r²SCAN+rVV10": 1.62, "optB88-vdW": 1.55, "RPBE": 1.62}, {"member": "β-Mo₂N(001)", "note": "CH2CC* had the program's warning on its electronic state: density in vacuum. The top had the program's warning on its electronic state: density in vacuum.", "rev-vdW-DF2": 0.26, "r²SCAN+rVV10": 0.24, "optB88-vdW": 0.32, "RPBE": 0.28}, {"member": "ε-TaN(10-11)", "rev-vdW-DF2": 1.07, "r²SCAN+rVV10": 1.17, "optB88-vdW": 1.05, "RPBE": 1.04}, {"member": "η₂-CuAl(001)", "rev-vdW-DF2": 1.27, "r²SCAN+rVV10": 1.32, "optB88-vdW": 1.26, "RPBE": 1.32}, {"member": "θ-CuAl₂(101)", "rev-vdW-DF2": 1.54, "r²SCAN+rVV10": 1.66, "optB88-vdW": 1.61, "RPBE": 1.68}], "agreement": {"margin": 0.05, "all methods but RPBE": {"on_each_member's_sign": {"agree": 9, "disagree": 0}, "on_each_pair's_order": {"agree": 31, "disagree": 1, "too_close_to_tell": 4}}, "all methods": {"on_each_member's_sign": {"agree": 9, "disagree": 0}, "on_each_pair's_order": {"agree": 31, "disagree": 1, "too_close_to_tell": 4}}, "r²SCAN+rVV10 against rev-vdW-DF2": {"on_each_member's_sign": {"agree": 9, "disagree": 0}, "on_each_pair's_order": {"agree": 31, "disagree": 0, "too_close_to_tell": 5}, "mean_difference": 0.0511, "mean_absolute_difference_as_percent_of_the_mean_size": 5.6, "mean_absolute_difference_in_changes_between_members_as_percent_of_their_mean_size": 13.3}, "optB88-vdW against rev-vdW-DF2": {"on_each_member's_sign": {"agree": 9, "disagree": 0}, "on_each_pair's_order": {"agree": 33, "disagree": 0, "too_close_to_tell": 3}, "mean_difference": 0.0167, "mean_absolute_difference_as_percent_of_the_mean_size": 3.9, "mean_absolute_difference_in_changes_between_members_as_percent_of_their_mean_size": 9.2}, "RPBE against rev-vdW-DF2": {"on_each_member's_sign": {"agree": 9, "disagree": 0}, "on_each_pair's_order": {"agree": 34, "disagree": 0, "too_close_to_tell": 2}, "mean_difference": 0.02, "mean_absolute_difference_as_percent_of_the_mean_size": 4.4, "mean_absolute_difference_in_changes_between_members_as_percent_of_their_mean_size": 11.5}}}]}